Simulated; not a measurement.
{"property": "capture of carriers at a defect's level", "host": "Hf₀.₅Zr₀.₅O₂ in hafnia's polar orthorhombic form, with Hf and Zr in alternate (001) planes", "formula": "HfZrO4", "space_group": "Pc", "defect": "Al on a site of Zr next to Y on a site of Hf", "symbol": "Al_Zr–Y_Hf", "level": "(0/-1)", "series": ["Capture at the levels of Al_Zr–Y_Hf in Hf₀.₅Zr₀.₅O₂ in hafnia's polar orthorhombic form, with Hf and Zr in alternate (001) planes", "Capture at the (0/-1) level of Al_Zr in Hf₀.₅Zr₀.₅O₂ in hafnia's polar orthorhombic form, with Hf and Zr in alternate (001) planes, alone and with a neighbouring defect", "Capture at the (0/-1) level of Y_Hf in Hf₀.₅Zr₀.₅O₂ in hafnia's polar orthorhombic form, with Hf and Zr in alternate (001) planes, alone and with a neighbouring defect"], "method": "Every value is calculated by DFT, and not measured, in our plane-wave PAW DFT code. Each is under its method's name: the screened hybrid HSE06; DD-r²SCAN, which is r²SCAN with a share of 1/ε∞ = 0.205 of unscreened exact exchange; the middle-range hybrid HISS; or plain r²SCAN, whose gap is too narrow. The cell has 144 sites, on r²SCAN's lattice, with one mean-value k-point and smooth cutoffs centred on 510 eV (HSE06 and HISS) and 540 eV (DD-r²SCAN and r²SCAN). Each charge's start came from a search of many sites, shapes and spins in r²SCAN and HSE06, on an earlier build. HSE06 relaxed those starts. To find two states that a downhill path joins, one charge's structure is then given the other charge and relaxed. Each method relaxed both states at those spins, and followed each along the line through the minima, with closed shells kept unpolarised. Lower electronic states were searched for at both minima's structures, and not at the other points. The points take a looser SCF tolerance than the default, which moved a test's energy by under 0.2 meV. Where the carrier leaves its orbital on the defect, the difference of the two curves is extended as a straight line. Levels have Kumagai and Oba's correction (Phys. Rev. B 89, 195205), and count from that method's own band edges. The ions beyond the cell are added, as a second vibration that a point charge displaces, to the relaxation energies, Huang–Rhys factors, light, barriers and cross-sections. Cross-sections follow Alkauskas, Yan and Van de Walle (Phys. Rev. B 90, 075202), on each method's anharmonic curves. All take HSE06's electron–phonon coupling with the bands within 26 meV of the edge, uncorrected for the cell's charge, and a point charge's Sommerfeld factor at HSE06's harmonic mean mass. That analysis is by our own code. There is no spin–orbit coupling, dispersion term, vibrational entropy or narrowing of the gap by vibrations.", "lab_check": {"result": "This kind missed most of the marks that were set before it was compared with measurements. Only its levels passed. The figures are HSE06's, mostly for Si, Ge and GaN, and no gate oxide or silicon nitride was checked.", "levels": "Passed in HSE06 and DD-r²SCAN, and missed in the other two. 55 of 57 were found, and missed by 0.13 eV on average (10% of the gap), and by up to 0.67. DD-r²SCAN's missed by 0.13, HISS's by 0.18 and r²SCAN's by 0.28. Differences within a host missed by 0.14 eV, which is 90% of their mean size, though those over 0.2 eV had the right sign in 93% of pairs. The only three in oxides (Ga₂O₃ and ZnO) were all about 0.4 eV too shallow (34 to 71% of their depth). HSE06's gaps of GaN and AlN are 8% too narrow, and the other hybrids' 5 to 16% too wide. Oxides' gaps may be further off.", "relaxation_energies": "Missed. 20 were too large by 0.17 eV on average (53% of the measured mean), as an offset and not a factor, and the other hybrids' were larger still. In GaN about 0.07 eV of that comes from how the measured ones are defined. Changes within a host were good to 28%, and those over 0.1 eV had the right sign in 96% of pairs. Ten phonon energies were 37% too low, largely as they leave out the ions beyond the cell.", "light": "Missed. All 16 energies were too low, by 0.45 eV on average (17%; DD-r²SCAN's missed by 12% and HISS's by 11%) and by up to 1.3 in ZnO, though changes over 0.2 eV within a host all had the right sign. Ten widths in GaN were within 11% on average, but their order was unreliable.", "cross_sections": "Missed badly. 30 of 44 got a value. The 16 that release under three times their relaxation energy were off by a median factor of 10, and by up to 10⁵. The other 14 were off by a median factor of about 6,000, and by up to 10¹⁰ or more, nearly all too low, as were all 7 at attractive centres.", "barriers": "Missed. The cross-sections' own had a value for only 11, which missed by 0.02 eV on average, or as much as their size. Of the 16 classical barriers on the curves, 8 were under 0.1 eV, and the rest were 0.12 to 2.3 eV. So a high barrier or a small cross-section here doesn't show that the real capture is slow."}, "known_error": "A random sample, of 69 levels of 25 defects, was repeated in HSE06 in a cell about twice as large, at one k-point. In gaps over 2 eV the levels moved by 0.3% of the gap on average, the relaxation energies by 1.5% of their mean and the barriers by 5% of theirs. In narrower gaps those were 1.3%, 7% and 27%, the last mostly in a few cases. Cross-sections typically moved under twofold, but at worst by over 10⁵ (in Ge). By the later, fuller set of those repeats, about one in nine distances between the minima, and one in seven Huang–Rhys factors, moved by 10% or more. Searching 26 crossings in all coordinates changed their barriers by about 20% of their mean, and lowered 5 by over 0.1 eV. In a small cell, VASP's HSE06 repeated 172 sums of the two relaxation energies to 0.3% of their mean in the wider gaps, and to 0.5% in the narrower. In one more it ended in another electronic state, and was 55% higher. A barrier that rests on an extended curve is rough. Searching 61 defects again, with three times the random moves, found a lower state at 7 of their 183 stable charges (4%).", "definitions": "Q is the mass-weighted distance along the straight line from the higher charge's minimum (x = 0) to the lower's (x = 1). A charge's relaxation energy is its energy at the other's structure above its own minimum. Its phonon energy is from the cell's curvature along Q about that minimum, and its Huang–Rhys factor counts the phonons in its relaxation. A barrier on the curves is the least classical energy at which the two states meet, with the carrier at its band's edge. Tunnelling or a crossing off the line can make a real activation energy far lower, and a repulsive centre's field adds to it. Marcus's is (released − λ)²/4λ, for the mean relaxation energy λ, where the two are within twofold. A capture is inverted if it releases more than the final charge's relaxation energy. Light's energies are vertical ones, between the level and that band's edge. They're given where they lie in the gap and both charges keep the carrier on the defect, and don't show that it glows. A width is at half height, for a Gaussian. It takes one vibration along the line for all those in the cell, and so is narrower than they would give wherever soft and stiff ones both take part. A cross-section is for direct capture by many phonons alone, into one final structure, and is the coefficient over √(3kT/m), with the density-of-states mass. It leaves out capture through excited or hydrogen-like states, other vibrations, Auger capture and light, so a real one can be far larger. The carrier is taken to be in its band, though many oxides trap holes by themselves. A host's atom between the sites, with an empty site beside it, has sometimes just swung aside by about 1 Å, with its bonds whole. A small v is a vacancy.", "notes_with_values_in_HSE06_unless_they_name_another_method": ["In this host HSE06 traps a hole with no defect, about 0.35 eV from its band's edge. So a defect binds one only by as much as its level is deeper than that.", "Some of these results are doubtful; see the notes after them."], "band_gap_eV": {"HSE06": 5.62, "DD-r²SCAN": 6.33, "HISS": 6.49, "r²SCAN": 4.47}, "level_above_valence_band_eV": {"HSE06": 1.69, "DD-r²SCAN": 1.79, "HISS": 2.21, "r²SCAN": 0.6}, "distance_between_the_minima_u½Å": {"HSE06": 5.18, "DD-r²SCAN": 5.15, "HISS": 5.31, "r²SCAN": 5.02}, "longest_move_of_an_atom_Å": {"HSE06": 0.93, "DD-r²SCAN": 0.92, "HISS": 0.96, "r²SCAN": 0.88}, "part_of_each_relaxation_energy_from_ions_beyond_the_cell_eV": 0.29, "states": [{"charge": 0, "net_spin_μB": 0, "structure_in_HSE06": "One O lies between the sites, with 1 O at 1.46 Å, 1 Al at 1.83 Å and 1 Y at 2.38 Å. One Y lies on a 7-fold site of Hf, with 8 O at 2.14 to 2.91 Å. One Al lies 0.50 Å from a 7-fold site of Zr, with 6 O at 1.82 to 2.31 Å. A 3-fold site of O is empty, 1.06 Å from the O, 2.17 Å from the Y and 2.48 Å from the Al.", "relaxation_is_a_rough_one_from_an_extended_curve_in": "HSE06 and DD-r²SCAN", "relaxation_energy_eV": {"HSE06": 2.81, "DD-r²SCAN": 2.87, "HISS": 3.63, "r²SCAN": 1.4}, "phonon_energy_meV": {"HSE06": 69, "DD-r²SCAN": 70, "HISS": 76, "r²SCAN": 61}, "Huang_Rhys_factor": {"HSE06": 40.0, "DD-r²SCAN": 41.0, "HISS": 47.0, "r²SCAN": 22.0}}, {"charge": -1, "net_spin_μB": 1, "structure_in_HSE06": "One Y lies on a 7-fold site of Hf, with 7 O at 2.13 to 2.43 Å. One Al lies 0.36 Å from a 7-fold site of Zr, with 6 O at 1.91 to 2.01 Å. Those two atoms are 3.92 Å apart.", "relaxation_is_a_rough_one_from_an_extended_curve_in": "HSE06 and HISS", "relaxation_energy_eV": {"HSE06": 4.29, "DD-r²SCAN": 4.31, "HISS": 4.88, "r²SCAN": 3.88}, "phonon_energy_meV": {"HSE06": 30, "DD-r²SCAN": 32, "HISS": 34, "r²SCAN": 30}, "Huang_Rhys_factor": {"HSE06": 140.0, "DD-r²SCAN": 130.0, "HISS": 140.0, "r²SCAN": 120.0}}], "electron_capture": {"reaction": "Al_Zr–Y_Hf(0) + e⁻ → Al_Zr–Y_Hf(-1)", "centre": "neutral", "energy_released_eV": {"HSE06": 3.93, "DD-r²SCAN": 4.54, "HISS": 4.29, "r²SCAN": 3.87}, "barrier_rests_on_an_extended_curve_in": "HSE06, DD-r²SCAN, HISS and r²SCAN", "barrier_on_the_curves_eV": {"HSE06": 0.01, "DD-r²SCAN": 0.0, "HISS": 0.03, "r²SCAN": 0.0}, "Marcus's_barrier_eV": {"HSE06": 0.01, "DD-r²SCAN": 0.06, "HISS": 0.0}, "emitted_light_eV": {"DD-r²SCAN": 0.23}, "no_cross_section": "No usable electron–phonon coupling was obtained."}, "hole_capture": {"reaction": "Al_Zr–Y_Hf(-1) + h⁺ → Al_Zr–Y_Hf(0)", "centre": "attractive", "energy_released_eV": {"HSE06": 1.69, "DD-r²SCAN": 1.79, "HISS": 2.21, "r²SCAN": 0.6}, "Marcus's_barrier_eV": {"HSE06": 0.24, "DD-r²SCAN": 0.22, "HISS": 0.25}, "absorbed_light_that_frees_the_carrier_eV": {"DD-r²SCAN": 6.1}, "no_cross_section": "No usable electron–phonon coupling was obtained."}, "agreement_between_methods": {"the_level_lies": {"in the gap's lower half": "HSE06, DD-r²SCAN, HISS and r²SCAN"}, "the_lower_barrier_on_the_curves_is": {"the electron's": "HSE06, DD-r²SCAN, HISS and r²SCAN"}, "the_electron's_capture_is": {"not inverted": "HSE06, HISS and r²SCAN", "inverted": "DD-r²SCAN"}, "the_hole's_capture_is": {"not inverted": "HSE06, DD-r²SCAN, HISS and r²SCAN"}, "range_of_λ_among_the_hybrids_as_percent_of_its_mean": 19}, "atoms_in_HSE06": {"orbital_that_takes_the_carrier": "By Löwdin's projections at x = 0.5 and one k-point, which can make like atoms differ, it has 48% on O1 (mostly p) and 35% on O2 (mostly p), and 2% on the half of the atoms that is furthest from the defect.", "bonds_and_near_distances_that_change_most_Å_from_0_to_-1": ["O2–O1 1.463 → 2.475", "Zr1–O1 3.354 → 2.404", "O2–Al1 2.309 → 2.003", "O2–Y1 2.914 → 3.112", "O3–Al1 1.816 → 1.950", "Zr2–O2 2.176 → 2.052"], "columns": "atom | place at x = 0, in Å from the defect's middle | move to x = 1, in Å | moments at x = 0 and 1, in μB | Bader charges likewise", "nearest_atoms": ["O1 | -0.29 0.13 0.19 | 0.91 -0.10 0.14 | 0.00 0.77 | -0.82 -0.95", "Y1 | 0.04 -1.34 -1.67 | 0.05 0.02 0.04 | 0.00 0.01 | 2.28 2.27", "Al1 | -0.39 1.59 1.29 | -0.06 -0.21 -0.12 | 0.00 0.01 | 2.58 2.59", "O2 | -1.75 0.16 0.09 | -0.09 0.13 0.14 | 0.00 0.09 | -0.80 -1.41", "O3 | 1.05 2.34 2.09 | -0.02 -0.05 -0.04 | 0.00 0.00 | -1.50 -1.47", "O4 | -1.51 2.71 2.24 | 0.00 -0.07 -0.05 | 0.00 0.00 | -1.48 -1.46", "O5 | -0.79 0.39 2.75 | 0.01 -0.07 -0.01 | 0.00 0.01 | -1.47 -1.47", "O6 | -1.19 2.61 -0.24 | 0.06 -0.01 -0.03 | 0.00 0.00 | -1.48 -1.47", "O7 | -0.88 0.40 -2.53 | 0.03 0.00 0.04 | 0.00 0.00 | -1.37 -1.38", "O8 | -1.32 -2.45 -0.28 | 0.02 0.03 0.00 | 0.00 0.00 | -1.38 -1.39", "O9 | 1.88 -0.28 -2.42 | 0.03 -0.01 -0.01 | 0.00 0.00 | -1.38 -1.38", "O10 | 1.24 -2.81 -2.91 | 0.00 0.01 0.00 | 0.00 0.00 | -1.40 -1.40", "O11 | -1.54 -2.44 -2.92 | 0.01 0.01 0.01 | 0.00 0.00 | -1.39 -1.39", "O12 | 1.43 -2.55 -0.28 | -0.01 -0.09 0.00 | 0.00 0.00 | -1.40 -1.40", "Zr1 | 2.57 -1.42 1.01 | -0.10 0.06 -0.02 | 0.00 0.00 | 2.70 2.72", "O13 | 3.15 0.30 0.15 | 0.04 0.02 0.01 | 0.00 0.07 | -1.38 -1.34", "Zr2 | -2.87 -1.49 0.95 | 0.05 0.12 -0.02 | 0.00 0.00 | 2.74 2.74"]}, "curves_in_HSE06": {"columns": "x | Q in u½Å | the cell's energy in eV above its own minimum, of Al_Zr–Y_Hf(0) | of Al_Zr–Y_Hf(-1). Brackets mark a point that the curve leaves out, as one charge's electrons are changing their state there or before it, and a dash one that wasn't obtained.", "points": ["-0.32 | -1.67 | 2.663 | –", "-0.26 | -1.33 | 1.452 | –", "-0.18 | -0.95 | 0.637 | –", "-0.12 | -0.62 | 0.239 | (4.214)", "0.00 | 0.00 | 0.000 | (3.747)", "0.12 | 0.65 | 0.172 | 2.789", "0.25 | 1.29 | 0.562 | 1.802", "0.38 | 1.94 | 1.033 | 1.089", "0.50 | 2.59 | 1.497 | 0.618", "0.62 | 3.24 | 1.889 | 0.321", "0.75 | 3.88 | 2.173 | 0.140", "0.88 | 4.53 | 2.353 | 0.038", "1.00 | 5.18 | (2.467) | 0.000", "1.25 | 6.46 | (2.722) | 0.216", "1.40 | 7.26 | (3.079) | 0.634", "1.57 | 8.13 | (3.831) | 1.454", "1.72 | 8.92 | – | 2.684"]}, "host_crystal": {"primitive_cell_Å": ["0.0000 5.0511 0.0000", "-0.0077 0.0000 5.0781", "5.2654 0.0000 -0.0080"], "supercell_matrix": [[-2, 1, -1], [1, -2, -1], [-1, -2, 1]], "nearest_image_Å": 12.5, "means_over_directions_in_r²SCAN": {"optical_permittivity": 4.88, "static_permittivity": 23.6, "mean_longitudinal_optical_phonon_meV": 83}, "masses_of_one_band_and_valley_in_HSE06": {"electron": {"density_of_states": 1.8, "harmonic_mean": 1.8}, "hole": {"density_of_states": 2.5, "harmonic_mean": 1.7}}}, "notes_on_the_results": {"notes_with_values_in_HSE06_unless_they_name_another_method": ["This Al_Zr–Y_Hf(0) lies 0.04 eV above the lowest that was found at that charge. The level between the two charges' lowest states is at 1.73 eV from the valence band's edge.", "At the other charge's structure Al_Zr–Y_Hf(0) has a lower electronic state than the one whose values are given: by 1.25 eV in HISS (net spin 0 μB) and 0.46 eV in r²SCAN (net spin 2 μB).", "Al_Zr–Y_Hf(-1) is never the lowest charge (a negative U), by at least 0.24 eV: 0 and -2 are equal at 1.50 eV from the valence band's edge.", "When the lowest Al_Zr–Y_Hf(0) was given an electron, it relaxed to a state 0.13 eV above the lowest Al_Zr–Y_Hf(-1).", "In HSE06, DD-r²SCAN, HISS and r²SCAN an atom moves by over 0.6 Å, so one straight vibration describes the change only roughly.", "In DD-r²SCAN and r²SCAN the carrier changes its orbital on the defect between the minima. The curves keep to one orbital, so barriers beyond that change are less sure.", "In r²SCAN the relaxation energy of Al_Zr–Y_Hf(0) is from a calculated point that the curves leave out, where the carrier has partly spread. The extended curve passes above it, at 2.01 eV, since the spreading lowers that point and the extension can overshoot."]}, "run_times": ["HSE06 relaxation and search for lower electronic states in our DFT code, 4 runs (144 atoms): 32 to 46 s each on one H100.", "HSE06 in our DFT code: both charges' relaxations, the points of both curves, and the searches for lower electronic states (144 atoms): 340 s on one H100.", "HSE06 relaxation of the perfect supercell, and band edges in the primitive cell, in our DFT code (144 atoms): 24 s on one H200.", "HSE06 electron–phonon couplings with the band edges in our DFT code (144 atoms): 65 s on one H100.", "DD-r²SCAN in our DFT code: both charges' relaxations, the points of both curves, and the searches for lower electronic states (144 atoms): 445 s on one H100.", "DD-r²SCAN relaxation of the perfect supercell, and band edges in the primitive cell, in our DFT code (144 atoms): 24 s on one H200.", "HISS in our DFT code: both charges' relaxations, the points of both curves, and the searches for lower electronic states (144 atoms): 473 s on one H100.", "HISS relaxation of the perfect supercell, and band edges in the primitive cell, in our DFT code (144 atoms): 34 s on one H200.", "r²SCAN in our DFT code: both charges' relaxations, the points of both curves, and the searches for lower electronic states (144 atoms): 1,164 s on 32 vCPUs (Intel Xeon 6975P-C).", "r²SCAN relaxation of the perfect supercell, and band edges in the primitive cell, in our DFT code (144 atoms): 17 s on 32 vCPUs (AMD EPYC)."]}